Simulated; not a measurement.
{"title": "Selective deposition: binding and first reactions of Ru(PhEt)(Et-chd) [(1-ethyl-1,4-cyclohexadiene)(ethylbenzene)ruthenium] on 4H-SiC(0001), with one H on each top Si atom", "notation": "A star marks what is bound to the surface. ·H marks a molecule or ligand that has taken up a hydrogen. PhEt is ethylbenzene and Et-chd is 1-ethyl-1,4-cyclohexadiene.", "series": [{"series": "Selective deposition: Ru(PhEt)(Et-chd) [(1-ethyl-1,4-cyclohexadiene)(ethylbenzene)ruthenium] on each surface", "what_changes": "the surface"}, {"series": "Selective deposition: each precursor on 4H-SiC(0001), with one H on each top Si atom", "what_changes": "the precursor"}], "method": {"slab": "The slab was cut from the bulk crystal, with 4 bilayers and an H-capped back. The lowest bilayer and its H are held. For this record DFT relaxed all but the 36 held atoms of the slab's 120 (Si₄₈C₄₈H₂₄), in a periodic cell of 10.65 by 10.65 Å at 120° (0.98 nm²) that is 32.5 Å high.", "dft": "Plane-wave PAW DFT, with a cutoff of 510 eV (around which the plane waves fade out), the Γ point alone, Gaussian smearing of 0.01 eV and a dipole correction. Each gas is one molecule in a box, at the same cutoff. Structures were converged on r²SCAN+rVV10's own forces, to 0.03 eV/Å unless a doubt says otherwise, by our optimiser, in which a learned potential only chooses the next point. Each energy is then a single point with a search for lower electronic states, magnetic ones included. The values in HSE06-D3(BJ), optB88-vdW, rev-vdW-DF2 and ωB97M-V are such single points on r²SCAN+rVV10's structures, and not those methods' own minima or saddles. ωB97M-V was run only where r²SCAN+rVV10 gives the slab a gap of over 1.2 eV in all the states concerned.", "search_for_poses": "Poses of the whole molecule were proposed by the learned potential PET-MAD-S 1.6.0 and another learned potential, from 240 starts and by brief heating. DFT relaxed 7 of the lowest. The bound state is the lowest that stayed whole, of those and of the reactions' own starts, and a lower one may exist.", "search_for_reactions": "The sorts of reaction were chosen by rule, from the molecule's groups and the face's sites. Each was searched with the potential PET-MAD (PET-MAD-S 1.6, learned from r²SCAN without spin), with D3(BJ) added, from many docked starts at a few sites of each kind and from the lowest poses, by climbing from half-made bonds and by driving them. A second search with a learned potential proposed further paths. DFT followed the likeliest paths of the likeliest sorts, going by their tops and by how firmly their products are held. A product is its own path's, and a lower one may lie at another site. A saddle has a negative curvature in DFT, and was followed down on both sides. No barrier was searched for between the gas, the bound state and a path's own start. A lower path, or another reaction altogether, may exist.", "warnings": "The optimiser's points go through the program's interface for dynamics, which can warn of a trajectory's energy whenever the search jumps to an unrelated structure. A real change of electronic state at a given structure shows against its single point, and is then listed as a doubt.", "states": "All of these are r²SCAN+rVV10's, unless a key names another method. An atom's number is its place in the cell, and a bonded neighbour is any atom within about 1.3 times the sum of the covalent radii, which at a saddle can be a mere contact. Energies count from the surface before the step, with any arriving gas far away. An imaginary wavenumber is from DFT's curvature along a direction that the optimiser's model gave, so its size is a lower limit. Atoms' moments are Hirshfeld's. A slab's gap and edges are those of the whole thin slab at its k-points, surface states and underside included, so they aren't the material's own. Where a molecule has no bound empty level, its LUMO is a state of its box. The dipole is the whole cell's, and is positive where its positive end is on top. Lists of vibrations hold the other atoms still, and so can give a smaller imaginary one. Positions are those of the molecule and the atoms that hold it, with the vacuum along +z."}, "known_errors": ["This method's transition states missed our check against measurements: r²SCAN+rVV10 put 18 of 19, mostly of small molecules on silicon and metals, lower against the gas than experiments do, and was off by 0.38 eV on average (76% of their mean size, or 3.7 decades in a rate at 250 °C), and rev-vdW-DF2 by 0.30 eV (59%). A second check judged r²SCAN+rVV10's mean errors by pass marks that we fixed beforehand. Its measurements are mostly of small molecules, and its desorptions mostly of weakly bound ones, near 200 K. The 55 free-energy barriers to desorption from metals were 22% off, mostly too high, which passes, but is no better than guessing one value for all (rev-vdW-DF2 was 30% off, mostly too low, and misses). Without Au and Ag r²SCAN+rVV10's error is 32%, which would miss. The 31 on bare oxides and graphite were 18% off, which passes (rev-vdW-DF2 was 29% off, and misses). The 20 prefactors of desorption were 1.5 decades off, mostly too high, which only just passes, but is no better than guessing one value for all. The 16 free-energy barriers to a first reaction on metals were 26% off, mostly too low, which misses (rev-vdW-DF2 was 26% off, mostly too low, and misses). The 14 free-energy barriers to a layer's decomposition on metals were 51% off, mostly too high, which misses, and is no better than guessing one value for all (rev-vdW-DF2 was 50% off, and misses). The worst was four times too high, in a perfect layer that left its fragments no free site, and 3 more layers gave no value. The 10 chances that a precursor reacts at a collision were 4.2 decades off, too high in 8, which misses, and is no better than guessing one value for all (rev-vdW-DF2 was 4.0 decades off, too high in 8, and misses). About half of those references are our estimates from the dose that saturates a face, whereas the calculation is for its best site. The 12 chances that H₂ or CH₄ reacts at a collision with a metal were 1.6 decades off, too high in 12, which passes (rev-vdW-DF2 was 1.0 decades off, too high in 10, and passes). The 43 full layers' densities were 27% off, which misses. On metals the outcome was right for 42 of 43 molecules that react on heating, and 18 of 27 that leave whole, which misses. Another 5 of its slowest cases hadn't ended. No rate was checked for a precursor of Mo, Ru or Hf, on a native oxide, or for any precursor on a layer.", "In r²SCAN+rVV10, 39 bound states moved by 0.02 eV on average (1% of the binding), and by 0.2 eV at most. The tops of 34 fastest reactions moved by 0.11 eV (11% of the barrier): four were lower by 0.1 to 0.5 eV, and three were higher, the worst by 0.8 and 1.2 eV. Once a slower reaction's top fell by 0.5 eV, which made it the fastest. Both searches share their potentials and their rules for sites, so they can miss the same path.", "Outside the rates, energies are electronic ones, extrapolated to no smearing, with no zero-point, thermal or entropy terms and no spin–orbit coupling. They hold for this slab and coverage, and the slab's size wasn't varied for this case.", "The face is one ideal slab, without steps, defects or impurities other than any that its description names, and it carries one such molecule in each cell.", "These are calculated steps on ideal slabs, and no forecast of whether or where a film grows, even where the methods agree. A rule that we built on such steps called 22 of 50 published cases of selective deposition rightly (44%), where always saying “no selectivity” gets 25."], "doubts": ["Some of these results are doubtful; see the notes after them."], "binding": {"value": {"quantity": "adsorption energy, which is negative where it binds. With its sign turned it's the barrier to desorption, if none lies in the way of adsorption", "eV": {"r²SCAN+rVV10": -0.72, "HSE06-D3(BJ)": -0.93, "optB88-vdW": -1.01, "rev-vdW-DF2": -0.71}, "agreement": "The slab's 4 methods with dispersion agree on the sign, and span 0.30 eV, or 42% of r²SCAN+rVV10's value."}, "relaxed_poses_above_the_lowest_in_r²SCAN+rVV10_eV": "0.00, 0.02, 0.04, 0.05, 0.09, 0.12, 0.13. These are the relaxations' own energies, before any search for a lower magnetic state.", "held_by": "no bond or hydrogen bond, going by distances", "shortest_distances_Å": {"its H to the face's H": 2.14}, "its_most_stretched_bond": "Ru–C, by 3%", "states": {"the surface alone": {"bonded_neighbours_Å": {"H109": "Si85 1.49", "H114": "Si90 1.49"}, "bader_charges_e": {"H109": -0.69, "H114": -0.69}, "gap_eV": {"r²SCAN+rVV10": 2.84, "HSE06-D3(BJ)": 3.43}, "band_edges_from_the_vacuum_eV": {"r²SCAN+rVV10": {"highest_filled": -6.14, "lowest_empty": -3.3}, "HSE06-D3(BJ)": {"highest_filled": -6.51, "lowest_empty": -3.08}}, "dipole_e_Å": -1.05}, "the free molecule": {"bonded_neighbours_Å": {"Ru121": "10 C at 2.15 to 2.27", "H139": "C129 1.08", "H158": "C147 1.09"}, "bader_charges_e": {"Ru121": 0.64, "H139": 0.03, "H158": -0.03}, "homo_lumo_gap_eV": {"r²SCAN+rVV10": 3.07, "HSE06-D3(BJ)": 3.81}}, "the bound molecule": {"bonded_neighbours_Å": {"H109": "Si85 1.49", "H114": "Si90 1.49", "Ru121": "10 C at 2.15 to 2.27", "H139": "C129 1.08", "H158": "C147 1.09"}, "bader_charges_e": {"H109": -0.69, "H114": -0.69, "Ru121": 0.64, "H139": 0.03, "H158": -0.02, "sum over the atoms from the gas": -0.02}, "gap_eV": {"r²SCAN+rVV10": 0.9, "HSE06-D3(BJ)": 1.51}, "dipole_e_Å": -1.0}}, "vibrations": {"method": "r²SCAN+rVV10, harmonic, with imaginary wavenumbers written as negative", "moving_atoms": "C16H22Ru", "zero_point_energy_less_the_reactants_eV": -0.0, "wavenumbers_per_cm": [3182, 3177, 3170, 3156, 3154, 3136, 3114, 3113, 3090, 3086, 3086, 3078, 3069, 3063, 3049, 3026, 3011, 3007, 3007, 2986, 2891, 2871, 1552, 1495, 1495, 1492, 1490, 1484, 1482, 1474, 1470, 1465, 1462, 1455, 1444, 1442, 1394, 1391, 1383, 1355, 1335, 1329, 1327, 1317, 1299, 1271, 1258, 1244, 1217, 1215, 1172, 1156, 1151, 1150, 1112, 1093, 1077, 1074, 1072, 1045, 1033, 1012, 1003, 998, 974, 969, 953, 945, 943, 926, 913, 905, 889, 870, 855, 809, 797, 788, 785, 784, 763, 697, 673, 628, 615, 583, 564, 525, 481, 463, 419, 411, 398, 378, 369, 344, 327, 306, 272, 256, 255, 232, 227, 214, 177, 131, 116, 102, 86, 69, 53, 47, 37, 34, 26, 16, 12]}, "positions_Å": "Si85 2.67 13.84 15.27; Si90 -2.67 10.76 15.27; H109 2.68 13.83 16.75; H114 -2.69 10.77 16.76; Ru121 0.00 12.39 20.67; C122 4.14 14.29 19.62; C123 3.18 13.12 19.87; C124 1.82 13.59 20.31; C125 1.50 13.74 21.69; C126 0.22 14.13 22.09; C127 -0.77 14.41 21.10; C128 -0.43 14.41 19.72; C129 0.86 14.00 19.33; H130 3.74 14.97 18.87; H131 4.29 14.86 20.54; H132 5.11 13.93 19.28; H133 3.59 12.45 20.63; H134 3.07 12.53 18.95; H135 2.25 13.48 22.43; H136 -0.04 14.18 23.14; H137 -1.78 14.66 21.40; H138 -1.17 14.67 18.98; H139 1.12 13.94 18.28; C140 -4.12 10.75 19.59; C141 -3.02 11.79 19.76; C142 -1.73 11.17 20.22; C143 -1.40 11.04 21.60; C144 -0.38 9.99 21.98; C145 0.74 10.40 21.05; C146 0.42 10.52 19.68; C147 -1.00 10.22 19.28; H148 -5.04 11.19 19.21; H149 -3.82 9.97 18.89; H150 -4.35 10.26 20.54; H151 -3.33 12.56 20.48; H152 -2.85 12.30 18.80; H153 -2.06 11.46 22.35; H154 -0.72 8.95 21.86; H155 -0.08 10.11 23.02; H156 1.78 10.32 21.37; H157 1.21 10.52 18.93; H158 -1.18 10.52 18.25; H159 -1.30 9.15 19.37"}, "reactions": [{"sort": "loss of its Et-chd to the gas", "equation": "Ru(PhEt)(Et-chd) → Ru(PhEt)* + Et-chd", "reacting_bonds": {"where_the_path's_search_began": "at a SiH bonded to three C", "bonds_to_break": ["Ru121–C142", "Ru121–C143", "Ru121–C145", "Ru121–C146"], "pairs_that_the_search_drew_together": ["Ru121–H119", "Ru121–Si95"], "bonds_free_to_break_or_stay": ["Si95–H119"]}, "outcome": "Three saddles were found on the path. DFT relaxed another start at this site to a minimum with the by-product still adsorbed, and that gives the products on the surface. No way to it was joined. The by-product was then taken away and the rest relaxed by DFT, with no saddle for its leaving searched for.", "doubts": ["Some of these results are doubtful; see the notes after them."], "values": [{"quantity": "barrier, from the bound molecule to the highest saddle", "eV": {"r²SCAN+rVV10": 1.77, "HSE06-D3(BJ)": 1.72, "optB88-vdW": 1.73, "rev-vdW-DF2": 1.8}, "agreement": "The slab's 4 methods with dispersion span 0.08 eV, or 5% of r²SCAN+rVV10's value."}, {"quantity": "energy of the highest saddle, from the reactants apart", "eV": {"r²SCAN+rVV10": 1.05, "HSE06-D3(BJ)": 0.79, "optB88-vdW": 0.72, "rev-vdW-DF2": 1.09}, "agreement": "The slab's 4 methods with dispersion agree on the sign, and span 0.37 eV, or 35% of r²SCAN+rVV10's value."}, {"quantity": "reaction energy with all the products on the surface, from the reactants apart", "eV": {"r²SCAN+rVV10": -0.1, "HSE06-D3(BJ)": -0.58, "optB88-vdW": -0.38, "rev-vdW-DF2": -0.02}, "agreement": "The slab's 4 methods with dispersion agree on the sign, and span 0.56 eV, about a value near zero."}, {"quantity": "reaction energy with the by-product in the gas, from the reactants apart", "eV": {"r²SCAN+rVV10": 0.52, "HSE06-D3(BJ)": 0.17, "optB88-vdW": 0.48, "rev-vdW-DF2": 0.59}, "agreement": "The slab's 4 methods with dispersion agree on the sign, and span 0.42 eV, or 81% of r²SCAN+rVV10's value."}, {"quantity": "desorption energy of the by-product, which includes the surface's relaxation afterwards, with no barrier searched for", "eV": {"r²SCAN+rVV10": 0.61, "HSE06-D3(BJ)": 0.74, "optB88-vdW": 0.87, "rev-vdW-DF2": 0.62}, "agreement": "The slab's 4 methods with dispersion agree on the sign, and span 0.26 eV, or 43% of r²SCAN+rVV10's value."}], "states": [{"state": "the path's start", "is": "a minimum", "energy_eV": -0.61, "lengths_Å": {"Ru121–C142": 2.17, "Ru121–C143": 2.16, "Ru121–C145": 2.14, "Ru121–C146": 2.13, "Ru121–H119": 4.47, "Ru121–Si95": 5.9, "Si95–H119": 1.49}, "bonded_neighbours_Å": {"Si95": "H119 1.49, C83 1.88, C79 1.88, C80 1.88", "H119": "Si95 1.49", "Ru121": "10 C at 2.13 to 2.28", "C142": "C143 1.42, C141 1.50, C147 1.52, Ru121 2.17", "C143": "H153 1.09, C142 1.42, C144 1.52, Ru121 2.16", "C145": "H156 1.09, C146 1.42, C144 1.51, Ru121 2.14", "C146": "H157 1.08, C145 1.42, C147 1.51, Ru121 2.13"}, "bader_charges_e": {"Si95": 2.87, "H119": -0.69, "Ru121": 0.65, "C142": -0.1, "C143": -0.13, "C145": -0.12, "C146": -0.13, "sum over the atoms from the gas": -0.01}, "gap_eV": {"r²SCAN+rVV10": 1.14, "HSE06-D3(BJ)": 1.76}, "dipole_e_Å": -0.85}, {"state": "saddle 1", "is": "a saddle", "energy_eV": 1.05, "lengths_Å": {"Ru121–C142": 3.39, "Ru121–C143": 3.37, "Ru121–C145": 2.14, "Ru121–C146": 2.14, "Ru121–H119": 3.39, "Ru121–Si95": 4.85, "Si95–H119": 1.49}, "imaginary_wavenumber_per_cm": 161, "bonded_neighbours_Å": {"Si95": "H119 1.49, C83 1.88, C79 1.88, C80 1.88", "H119": "Si95 1.49", "Ru121": "8 C at 2.12 to 2.29", "C142": "C143 1.34, C141 1.50, C147 1.51", "C143": "H153 1.09, C142 1.34, C144 1.50", "C145": "H156 1.09, C146 1.44, C144 1.52, Ru121 2.14", "C146": "H157 1.09, C145 1.44, C147 1.51, Ru121 2.14"}, "bader_charges_e": {"Si95": 2.87, "H119": -0.69, "Ru121": 0.63, "C142": -0.04, "C143": -0.06, "C145": -0.19, "C146": -0.2}, "gap_eV": {"r²SCAN+rVV10": 1.08, "HSE06-D3(BJ)": 1.85}, "dipole_e_Å": -0.89}, {"state": "intermediate 1", "is": "a minimum", "energy_eV": 0.29, "lengths_Å": {"Ru121–C142": 3.76, "Ru121–C143": 3.73, "Ru121–C145": 2.1, "Ru121–C146": 2.1, "Ru121–H119": 2.08, "Ru121–Si95": 3.62, "Si95–H119": 1.54}}, {"state": "saddle 2", "is": "a saddle", "energy_eV": 0.47, "lengths_Å": {"Ru121–C142": 3.85, "Ru121–C143": 3.83, "Ru121–C145": 2.14, "Ru121–C146": 2.15, "Ru121–H119": 1.71, "Ru121–Si95": 3.02, "Si95–H119": 1.68}, "imaginary_wavenumber_per_cm": 91, "bonded_neighbours_Å": {"Si95": "H119 1.68, C83 1.91, C80 1.91, C79 1.92, Ru121 3.02", "H119": "Si95 1.68, Ru121 1.71", "Ru121": "H119 1.71, 8 C at 2.14 to 2.34, Si95 3.02", "C142": "C143 1.34, C147 1.50, C141 1.50", "C143": "H153 1.09, C142 1.34, C144 1.50", "C145": "H156 1.08, C146 1.42, C144 1.51, Ru121 2.14", "C146": "H157 1.08, C145 1.42, C147 1.51, Ru121 2.15"}, "bader_charges_e": {"Si95": 2.58, "H119": -0.56, "Ru121": 0.56, "C142": -0.04, "C143": -0.06, "C145": -0.11, "C146": -0.12}, "gap_eV": {"r²SCAN+rVV10": 1.44, "HSE06-D3(BJ)": 1.94}, "dipole_e_Å": -0.66}, {"state": "intermediate 2", "is": "a minimum", "energy_eV": 0.31, "lengths_Å": {"Ru121–C142": 3.94, "Ru121–C143": 3.89, "Ru121–C145": 2.17, "Ru121–C146": 2.21, "Ru121–H119": 1.59, "Ru121–Si95": 2.61, "Si95–H119": 2.15}}, {"state": "saddle 3", "is": "a saddle", "energy_eV": 0.79, "lengths_Å": {"Ru121–C142": 4.82, "Ru121–C143": 4.75, "Ru121–C145": 3.07, "Ru121–C146": 3.15, "Ru121–H119": 1.59, "Ru121–Si95": 2.49, "Si95–H119": 2.15}, "imaginary_wavenumber_per_cm": 46, "bonded_neighbours_Å": {"Si95": "C80 1.94, C83 1.95, C79 1.95, Ru121 2.49", "H119": "Ru121 1.59", "Ru121": "H119 1.59, C126 2.11, C125 2.19, C127 2.20, C128 2.32, C129 2.32, C124 2.38, Si95 2.49", "C142": "C143 1.34, C141 1.50, C147 1.50", "C143": "H153 1.09, C142 1.34, C144 1.50", "C145": "H156 1.08, C146 1.34, C144 1.49", "C146": "H157 1.08, C145 1.34, C147 1.49"}, "bader_charges_e": {"Si95": 2.09, "H119": -0.2, "Ru121": 0.39, "C142": -0.04, "C143": -0.05, "C145": -0.06, "C146": -0.06}, "gap_eV": {"r²SCAN+rVV10": 1.75, "HSE06-D3(BJ)": 2.68}, "dipole_e_Å": -0.24}, {"state": "the path's end", "is": "a minimum", "energy_eV": 0.16, "lengths_Å": {"Ru121–C142": 6.49, "Ru121–C143": 6.21, "Ru121–C145": 5.17, "Ru121–C146": 5.49, "Ru121–H119": 1.59, "Ru121–Si95": 2.38, "Si95–H119": 1.98}, "bonded_neighbours_Å": {"Si95": "C79 1.92, C80 1.92, C83 1.94, Ru121 2.38, Si91 2.90", "H119": "Ru121 1.59", "Ru121": "H119 1.59, H115 1.95, C126 2.11, C125 2.19, C127 2.20, C128 2.29, C129 2.32, C124 2.39, Si95 2.38", "C142": "C143 1.33, C141 1.50, C147 1.50", "C143": "H153 1.09, C142 1.33, C144 1.50", "C145": "H156 1.09, C146 1.33, C144 1.50", "C146": "H157 1.08, C145 1.33, C147 1.49"}, "bader_charges_e": {"Si95": 2.25, "H119": -0.23, "Ru121": 0.28, "C142": -0.03, "C143": -0.04, "C145": -0.05, "C146": -0.04}, "gap_eV": {"r²SCAN+rVV10": 1.86, "HSE06-D3(BJ)": 2.56}, "dipole_e_Å": -0.46, "other_bonds_since_the_reactants": "H115–Ru121 formed"}, {"state": "the leaving gas", "is": "a molecule of C₈H₁₂", "bonded_neighbours_Å": {"C142": "C143 1.33, C141 1.50, C147 1.50", "C143": "H153 1.09, C142 1.33, C144 1.50", "C145": "H156 1.09, C146 1.33, C144 1.49", "C146": "H157 1.09, C145 1.33, C147 1.49"}, "bader_charges_e": {"C142": -0.03, "C143": -0.04, "C145": -0.03, "C146": -0.03}, "homo_lumo_gap_eV": {"r²SCAN+rVV10": 5.22, "HSE06-D3(BJ)": 5.6}}, {"state": "the products together on the surface", "bonded_neighbours_Å": {"Si95": "C83 1.91, C80 1.93, C79 1.95, Ru121 2.39, Si86 2.90", "H119": "Ru121 1.60", "Ru121": "H119 1.60, H110 1.93, C125 2.15, C124 2.18, C126 2.22, C129 2.28, C128 2.30, C127 2.31, Si95 2.39", "C142": "C143 1.33, C147 1.50, C141 1.50", "C143": "H153 1.09, C142 1.33, C144 1.50", "C145": "H156 1.09, C146 1.33, C144 1.49", "C146": "H157 1.09, C145 1.33, C147 1.49"}, "bader_charges_e": {"Si95": 2.24, "H119": -0.23, "Ru121": 0.29, "C142": -0.03, "C143": -0.04, "C145": -0.04, "C146": -0.04}, "gap_eV": {"r²SCAN+rVV10": 2.04, "HSE06-D3(BJ)": 2.73}, "dipole_e_Å": -0.52}, {"state": "the product without its by-product", "bonded_neighbours_Å": {"Si95": "C83 1.91, C80 1.92, C79 1.95, Ru121 2.39, Si86 2.90", "H119": "Ru121 1.60", "Ru121": "H119 1.60, H110 1.93, C125 2.15, C124 2.18, C126 2.23, C129 2.27, C128 2.29, C127 2.30, Si95 2.39"}, "bader_charges_e": {"Si95": 2.25, "H119": -0.24, "Ru121": 0.29}, "gap_eV": {"r²SCAN+rVV10": 2.05, "HSE06-D3(BJ)": 2.74}, "dipole_e_Å": -0.48}], "vibrations_at_its_top": {"method": "r²SCAN+rVV10, harmonic, with imaginary wavenumbers written as negative", "moving_atoms": "C16H22Ru", "zero_point_energy_less_the_reactants_eV": -0.04, "wavenumbers_per_cm": [3196, 3160, 3159, 3148, 3146, 3111, 3104, 3097, 3095, 3090, 3087, 3084, 3048, 3041, 3016, 3014, 3014, 3002, 3001, 2971, 2890, 2885, 1696, 1536, 1510, 1497, 1491, 1489, 1483, 1479, 1470, 1468, 1465, 1458, 1430, 1422, 1400, 1392, 1392, 1381, 1349, 1345, 1323, 1321, 1315, 1282, 1271, 1267, 1209, 1206, 1194, 1180, 1157, 1147, 1122, 1100, 1088, 1080, 1076, 1056, 1038, 1014, 1008, 999, 975, 968, 962, 948, 936, 922, 917, 886, 874, 862, 834, 817, 811, 787, 782, 772, 718, 699, 625, 602, 564, 541, 532, 499, 480, 453, 429, 403, 386, 374, 356, 344, 322, 305, 264, 229, 226, 209, 198, 137, 119, 95, 75, 61, 54, 47, 39, 28, 23, 21, 13, 5, -217]}, "positions_Å": {"saddle 1": "C79 4.44 4.61 14.66; C80 4.44 7.69 14.66; C83 7.10 6.15 14.65; Si95 5.33 6.15 15.27; H119 5.38 6.17 16.76; Ru121 5.59 6.89 20.06; C122 3.81 10.18 19.64; C123 5.33 10.34 19.77; C124 6.03 9.12 20.30; C125 6.99 8.42 19.51; C126 7.75 7.32 20.01; C127 7.49 6.80 21.28; C128 6.37 7.35 21.98; C129 5.70 8.53 21.53; H130 3.58 9.37 18.96; H131 3.35 9.94 20.61; H132 3.35 11.10 19.27; H133 5.55 11.19 20.42; H134 5.75 10.59 18.79; H135 7.17 8.76 18.50; H136 8.48 6.84 19.36; H137 8.01 5.93 21.66; H138 6.03 6.87 22.89; H139 4.88 8.92 22.12; C140 0.29 6.16 22.03; C141 1.79 6.25 22.34; C142 2.65 5.69 21.25; C143 3.48 4.66 21.45; C144 4.33 4.06 20.37; C145 4.69 5.09 19.31; C146 3.81 6.20 19.10; C147 2.53 6.32 19.89; H148 -0.30 6.59 22.83; H149 0.05 6.70 21.11; H150 -0.01 5.12 21.89; H151 2.00 5.74 23.28; H152 2.05 7.31 22.49; H153 3.52 4.20 22.44; H154 3.79 3.22 19.90; H155 5.23 3.62 20.80; H156 5.24 4.69 18.46; H157 3.75 6.62 18.09; H158 2.23 7.37 19.99; H159 1.70 5.82 19.35", "the product without its by-product": "C79 4.46 4.65 14.72; C80 4.44 7.70 14.66; C83 7.12 6.11 14.59; Si86 7.92 7.63 15.25; Si95 5.39 6.21 15.41; H119 6.28 5.22 16.93; Ru121 6.21 6.67 17.61; C122 6.47 3.23 19.47; C123 5.26 4.14 19.55; C124 5.54 5.61 19.39; C125 4.51 6.47 18.91; C126 4.72 7.87 18.76; C127 5.97 8.41 19.09; C128 7.00 7.56 19.56; C129 6.80 6.18 19.75; H130 7.04 3.41 18.56; H131 7.14 3.36 20.32; H132 6.16 2.18 19.46; H133 4.76 4.00 20.51; H134 4.53 3.86 18.78; H135 3.55 6.03 18.63; H136 3.93 8.50 18.37; H137 6.17 9.46 18.93; H138 7.99 7.98 19.74; H139 7.61 5.56 20.10"}, "notes_on_the_results": {"doubts": ["Another proposed path, which might be lower, came to nothing in DFT. The path has a hump, at which no saddle was found.", "In saddle 1 the molecule comes within 2.7 Å of its periodic image, so the values are those of a crowded layer.", "At saddle 1 none of the step's own bonds is clearly forming or breaking: each is either well beyond a bond's length or little changed by the unstable mode, in which Ru121 moves most. So it's either a very loose saddle or that of another motion on the way, such as a group's turning. Values that rest on it are this path's, and a better path may lie lower.", "The single point of saddle 1 has a force of 0.21 eV/Å, where the run that made its structure had 0.03."]}}, {"sort": "addition of the face's Si–H to its PhEt ligand and its Ru", "equation": "Si–H* + Ru(PhEt)(Et-chd) → Si–Ru(Et-chd)(PhEt·H)*", "reacting_bonds": {"where_the_path's_search_began": "at a SiH bonded to three C, with that group's own hydrogen", "bonds_to_form": ["H119–C125", "Ru121–Si95"], "bonds_to_break": ["Si95–H119"], "bonds_free_to_break_or_stay": ["Ru121–C125"]}, "outcome": "One saddle was found on the path.", "doubts": ["Some of these results are doubtful; see the notes after them."], "values": [{"quantity": "barrier, from the bound molecule to the highest saddle", "eV": {"r²SCAN+rVV10": 2.5, "HSE06-D3(BJ)": 2.42, "optB88-vdW": 2.52, "rev-vdW-DF2": 2.57}, "agreement": "The slab's 4 methods with dispersion span 0.15 eV, or 6% of r²SCAN+rVV10's value."}, {"quantity": "energy of the highest saddle, from the reactants apart", "eV": {"r²SCAN+rVV10": 1.77, "HSE06-D3(BJ)": 1.49, "optB88-vdW": 1.5, "rev-vdW-DF2": 1.85, "ωB97M-V": 1.89}, "agreement": "The slab's 5 methods with dispersion agree on the sign, and span 0.40 eV, or 23% of r²SCAN+rVV10's value."}, {"quantity": "reaction energy with all the products on the surface, from the reactants apart", "eV": {"r²SCAN+rVV10": 1.74, "HSE06-D3(BJ)": 1.46, "optB88-vdW": 1.48, "rev-vdW-DF2": 1.83, "ωB97M-V": 1.81}, "agreement": "The slab's 5 methods with dispersion agree on the sign, and span 0.37 eV, or 21% of r²SCAN+rVV10's value."}], "states": [{"state": "the saddle", "is": "a saddle", "energy_eV": 1.78, "lengths_Å": {"H119–C125": 1.35, "Ru121–Si95": 2.42, "Si95–H119": 2.62, "Ru121–C125": 2.16}, "angles_deg": {"Si95–H119–C125": 132, "Ru121–C125–H119": 51, "H119–Si95–Ru121": 38, "C125–Ru121–Si95": 106}, "imaginary_wavenumber_per_cm": 293, "bonded_neighbours_Å": {"Si95": "C83 1.94, C80 1.95, C79 1.95, Ru121 2.42", "H119": "C125 1.35, Ru121 1.67", "Ru121": "H119 1.67, C146 2.12, C126 2.13, C125 2.16, C145 2.28, Si95 2.42", "C125": "H135 1.10, H119 1.35, C126 1.48, C124 1.48, Ru121 2.16"}, "bader_charges_e": {"Si95": 2.17, "H119": -0.03, "Ru121": 0.23, "C125": -0.09, "sum over the atoms from the gas": 0.01}, "gap_eV": {"r²SCAN+rVV10": 1.56, "HSE06-D3(BJ)": 2.57}, "dipole_e_Å": -0.45, "other_bonds_since_the_reactants": "Ru121–C124, Ru121–C127, Ru121–C128, Ru121–C129, Ru121–C142 and Ru121–C143 parted"}, {"state": "the path's end", "is": "a minimum", "energy_eV": 1.74, "lengths_Å": {"H119–C125": 1.2, "Ru121–Si95": 2.43, "Si95–H119": 2.95, "Ru121–C125": 2.29}, "bonded_neighbours_Å": {"Si95": "C83 1.94, C80 1.95, C79 1.95, Ru121 2.43", "H119": "C125 1.20, Ru121 1.80", "Ru121": "H119 1.80, C146 2.07, C126 2.11, C145 2.23, C125 2.29, Si95 2.43", "C125": "H135 1.10, H119 1.20, C124 1.49, C126 1.49, Ru121 2.29"}, "bader_charges_e": {"Si95": 2.11, "H119": -0.04, "Ru121": 0.26, "C125": -0.07, "sum over the atoms from the gas": 0.08}, "gap_eV": {"r²SCAN+rVV10": 1.71, "HSE06-D3(BJ)": 2.67}, "dipole_e_Å": -0.43, "other_bonds_since_the_reactants": "H119–Ru121 formed, and Ru121–C124, Ru121–C127, Ru121–C128, Ru121–C129, Ru121–C142 and Ru121–C143 parted"}], "notes_on_the_results": {"doubts": ["The path's start lies 1.33 eV above the reactants apart. No path up to it was converged, so a higher saddle may lie there."]}}, {"sort": "addition of the face's Si–H to its Et-chd ligand and its Ru", "equation": "Si–H* + Ru(PhEt)(Et-chd) → Si–Ru(PhEt)(Et-chd·H)*", "reacting_bonds": {"where_the_path's_search_began": "at a SiH bonded to three C, with that group's own hydrogen", "bonds_to_form": ["H119–C145", "Ru121–Si95"], "bonds_to_break": ["Si95–H119"], "bonds_free_to_break_or_stay": ["Ru121–C145"]}, "outcome": "Two saddles were found on the path. The product has a lower form, which a learned potential found and DFT relaxed, and the way to it wasn't calculated. The reaction energy is that form's.", "doubts": ["Some of these results are doubtful; see the notes after them."], "values": [{"quantity": "barrier, from the bound molecule to the highest saddle", "eV": {"r²SCAN+rVV10": 3.04, "HSE06-D3(BJ)": 3.17, "optB88-vdW": 3.07, "rev-vdW-DF2": 3.06}, "agreement": "The slab's 4 methods with dispersion span 0.13 eV, or 4% of r²SCAN+rVV10's value."}, {"quantity": "energy of the highest saddle, from the reactants apart", "eV": {"r²SCAN+rVV10": 2.32, "HSE06-D3(BJ)": 2.25, "optB88-vdW": 2.06, "rev-vdW-DF2": 2.34}, "agreement": "The slab's 4 methods with dispersion agree on the sign, and span 0.28 eV, or 12% of r²SCAN+rVV10's value."}, {"quantity": "reaction energy with all the products on the surface, from the reactants apart", "eV": {"r²SCAN+rVV10": 0.58, "HSE06-D3(BJ)": 0.18, "optB88-vdW": 0.33, "rev-vdW-DF2": 0.66}, "agreement": "The slab's 4 methods with dispersion agree on the sign, and span 0.48 eV, or 83% of r²SCAN+rVV10's value."}], "notes": ["Where two minima follow each other on the path, the saddle between them wasn't located. They can differ in conformation or in bonding."], "states": [{"state": "saddle 2", "is": "a saddle", "energy_eV": 2.32, "lengths_Å": {"H119–C145": 1.09, "Ru121–Si95": 4.38, "Si95–H119": 2.91, "Ru121–C145": 2.75}, "angles_deg": {"Si95–H119–C145": 156, "Ru121–C145–H119": 97, "H119–Si95–Ru121": 45, "C145–Ru121–Si95": 62}, "imaginary_wavenumber_per_cm": 84, "bonded_neighbours_Å": {"Si95": "C83 1.93, C80 1.93, C79 1.94", "H119": "C145 1.09", "Ru121": "8 C at 2.11 to 2.50", "C145": "H119 1.09, H156 1.10, C146 1.52, C144 1.53"}, "bader_charges_e": {"Si95": 1.89, "H119": 0.01, "Ru121": 0.7, "C145": 0.05, "sum over the atoms from the gas": 0.3}, "moments_muB": {"cell": 0.0, "Ru121": 0.44, "Si95": -0.33}, "gap_eV": {"r²SCAN+rVV10": 0.54, "HSE06-D3(BJ)": 0.81}, "dipole_e_Å": -0.24, "other_bonds_since_the_reactants": "Ru121–C142 and Ru121–C143 parted"}, {"state": "the settled product", "bonded_neighbours_Å": {"Si95": "C80 1.95, C83 1.97, C79 1.97, Ru121 2.77", "H119": "C145 1.09", "Ru121": "H158 1.82, 8 C at 2.09 to 2.36, Si95 2.77", "C145": "H119 1.09, H156 1.09, C146 1.52, C144 1.53"}, "bader_charges_e": {"Si95": 1.86, "H119": -0.04, "Ru121": 0.56, "C145": 0.07}, "gap_eV": {"r²SCAN+rVV10": 2.54, "HSE06-D3(BJ)": 3.27}, "dipole_e_Å": -0.27}], "notes_on_the_results": {"doubts": ["A lower electronic state turned up at intermediate 2, and was relaxed there. The path itself was followed in a higher one.", "Another proposed path, which might be lower, came to nothing in DFT. It reacted in another way first.", "At saddle 2 none of the step's own bonds is clearly forming or breaking: each is either well beyond a bond's length or little changed by the unstable mode, in which Ru121 moves most. So it's either a very loose saddle or that of another motion on the way, such as a group's turning. Values that rest on it are this path's, and a better path may lie lower.", "The single point of saddle 2, whose energy is the one used, lies 0.08 eV below the run that made its structure, so the two are probably in different electronic states."]}}], "rates": {"about": "Rates are by transition-state theory, from each named method's energies on r²SCAN+rVV10's structures, with a value for each temperature. The spread is the range of the methods' logarithms. rev-vdW-DF2 and optB88-vdW are close kin, so their agreement shows little. Gases are ideal, with their translation, rigid rotation, symmetry number and spin. Calculated vibrations are r²SCAN+rVV10's harmonic ones, of the whole molecule and of the surface's light atoms that it engages. A small imaginary one counts as real, and any under 50 cm⁻¹ is raised to that. Estimated vibrations come from a rule of ours, which turns a gas's rigid motions into soft vibrations and is fitted to calculated ones, so their prefactors are only typical ones. On 919 calculated states, most of them outside that fit, it misses the free energy's thermal part by 12% on average (about 13-fold in a rate at 280 °C), and by far more with bulky ligands, so it's shifted to match a like calculated state where there is one. Every site is taken to cover 0.2 nm², to match the calculated one, to ignore its neighbours and to trap each molecule that strikes it while it's empty. Desorption follows from that by detailed balance. “At once” marks a constant over kT/h, about 10¹³ s⁻¹, where this theory fails and no spread is given. A reaction's rate is how fast an unreacted site is converted for good, if that were its only reaction. A product can fall back until its by-product leaves, or until a further step uses it up, which is assumed to take a second. Only the time that a site spends unreacted is counted, so a rate can exceed that step's. The rate includes the wait for a molecule, so it can't exceed the collisions, and methods that all reach that limit may still differ on the barrier. Tunnelling, other conformers and a weakly bound molecule's free gliding are left out, so the spread isn't the whole error. These are single steps on an ideal face, and not rates of growth.", "celsius": [150, 250, 350, 450], "gas_pressure_Pa": 10, "log10_collisions_with_a_site_per_second": [4.2, 4.1, 4.1, 4.0], "the_whole_molecule": {"vibrations": "calculated", "entropy_of_adsorption_J_per_mol_K_at_250_C_and_1_bar": -190, "desorption": {"log10_prefactor_per_second_at_250_C": 17.8, "arrhenius_activation_energy_eV_at_250_C": {"r²SCAN+rVV10": 0.63, "rev-vdW-DF2": 0.62, "optB88-vdW": 0.91, "HSE06-D3(BJ)": 0.83}, "log10_rate_constant_per_second": {"r²SCAN+rVV10": [10.4, 11.8, 12.8, "at once"], "rev-vdW-DF2": [10.5, 11.9, 12.8, "at once"], "optB88-vdW": [6.9, 9.0, 10.4, 11.4], "HSE06-D3(BJ)": [7.9, 9.8, 11.1, 12.0], "spread": [3.6, 2.9, 2.4, null]}}, "log10_share_of_sites_taken_if_it_did_not_react": {"r²SCAN+rVV10": [-6.2, -7.7, -8.7, -9.4], "rev-vdW-DF2": [-6.3, -7.8, -8.8, -9.4], "optB88-vdW": [-2.8, -4.9, -6.4, -7.4], "HSE06-D3(BJ)": [-3.8, -5.7, -7.0, -8.0], "spread": [3.5, 2.9, 2.4, 2.0]}}, "reactions": [{"equation": "Ru(PhEt)(Et-chd) → Ru(PhEt)* + Et-chd", "vibrations": "calculated", "over_its_transition_state_from_the_bound_molecule": {"log10_prefactor_per_second_at_250_C": 13.8, "arrhenius_activation_energy_eV_at_250_C": {"r²SCAN+rVV10": 1.77, "rev-vdW-DF2": 1.8, "optB88-vdW": 1.73, "HSE06-D3(BJ)": 1.72}, "log10_rate_constant_per_second": {"r²SCAN+rVV10": [-7.3, -3.2, -0.5, 1.5], "rev-vdW-DF2": [-7.6, -3.5, -0.7, 1.3], "optB88-vdW": [-6.8, -2.8, -0.2, 1.8], "HSE06-D3(BJ)": [-6.6, -2.7, 0.0, 1.9], "spread": [1.0, 0.8, 0.7, 0.6]}}, "log10_reverse_rate_constant_per_second": {"r²SCAN+rVV10": [-0.8, 1.8, 3.5, 4.7], "rev-vdW-DF2": [-0.3, 2.1, 3.8, 5.0], "optB88-vdW": [-0.3, 2.2, 3.8, 5.0], "HSE06-D3(BJ)": [-3.4, -0.4, 1.7, 3.2], "spread": [3.1, 2.6, 2.1, 1.8]}, "desorption_of_its_by_product": {"log10_prefactor_per_second_at_250_C": 16.9, "arrhenius_activation_energy_eV_at_250_C": {"r²SCAN+rVV10": 0.51, "rev-vdW-DF2": 0.51, "optB88-vdW": 0.76, "HSE06-D3(BJ)": 0.64}, "log10_rate_constant_per_second": {"r²SCAN+rVV10": [10.9, 12.1, 12.8, "at once"], "rev-vdW-DF2": [10.8, 12.0, 12.8, "at once"], "optB88-vdW": [7.9, 9.6, 10.8, 11.6], "HSE06-D3(BJ)": [9.3, 10.8, 11.8, 12.4], "spread": [3.0, 2.5, 2.0, null]}}, "log10_chance_that_a_colliding_molecule_reacts_before_it_leaves": {"r²SCAN+rVV10": [-17.6, -15.0, -13.3, -11.9], "rev-vdW-DF2": [-18.1, -15.4, -13.6, -12.2], "optB88-vdW": [-13.7, -11.9, -10.6, -9.6], "HSE06-D3(BJ)": [-14.5, -12.5, -11.2, -10.1], "spread": [4.4, 3.5, 3.0, 2.6]}, "log10_rate_per_site_per_second_if_it_were_the_only_reaction": {"r²SCAN+rVV10": [-13.5, -10.9, -9.2, -7.9], "rev-vdW-DF2": [-13.9, -11.3, -9.5, -8.2], "optB88-vdW": [-9.5, -7.8, -6.5, -5.6], "HSE06-D3(BJ)": [-10.4, -8.4, -7.1, -6.1], "spread": [4.4, 3.5, 3.0, 2.6]}}, {"equation": "Si–H* + Ru(PhEt)(Et-chd) → Si–Ru(Et-chd)(PhEt·H)*", "note": "By r²SCAN+rVV10 at 150 °C its product mostly falls back, so its rate rests on the assumed further step, and would be higher if that is quicker.", "vibrations": "calculated and estimated", "over_its_transition_state_from_the_bound_molecule": {"log10_prefactor_per_second_at_250_C": 13.8, "log10_rate_constant_per_second": {"r²SCAN+rVV10": [-15.3, -9.7, -5.9, -3.2], "rev-vdW-DF2": [-16.0, -10.3, -6.5, -3.7], "optB88-vdW": [-15.5, -9.9, -6.1, -3.3], "HSE06-D3(BJ)": [-14.3, -9.0, -5.3, -2.7], "spread": [1.7, 1.3, 1.2, 1.0]}}, "log10_rate_per_site_per_second_if_it_were_the_only_reaction": {"r²SCAN+rVV10": [-34.3, -30.3, -27.5, -25.5], "rev-vdW-DF2": [-35.4, -31.1, -28.3, -26.2], "optB88-vdW": [-31.1, -27.7, -25.4, -23.7], "HSE06-D3(BJ)": [-31.0, -27.6, -25.3, -23.6], "spread": [4.4, 3.5, 3.0, 2.6]}}, {"equation": "Si–H* + Ru(PhEt)(Et-chd) → Si–Ru(PhEt)(Et-chd·H)*", "note": "By r²SCAN+rVV10 at 450 °C its product mostly falls back, so its rate rests on the assumed further step, and would be higher if that is quicker.", "vibrations": "calculated and estimated", "over_its_transition_state_from_the_bound_molecule": {"log10_prefactor_per_second_at_250_C": 13.8, "log10_rate_constant_per_second": {"r²SCAN+rVV10": [-22.3, -15.4, -10.7, -7.3], "rev-vdW-DF2": [-22.5, -15.6, -10.9, -7.4], "optB88-vdW": [-22.7, -15.8, -11.0, -7.6], "HSE06-D3(BJ)": [-23.9, -16.7, -11.8, -8.3], "spread": [1.6, 1.3, 1.1, 1.0]}}, "log10_rate_per_site_per_second_if_it_were_the_only_reaction": {"r²SCAN+rVV10": [-28.5, -23.1, -19.4, -17.3], "rev-vdW-DF2": [-28.8, -23.4, -19.6, -17.7], "optB88-vdW": [-25.5, -20.7, -17.4, -15.5], "HSE06-D3(BJ)": [-27.7, -22.4, -18.8, -16.2], "spread": [3.3, 2.7, 2.2, 2.2]}}]}, "notes_on_the_results": {"doubts": ["It ends on a hexagonally stacked bilayer, which is one of this polytype's two sorts of terrace.", "The bound molecule comes within 2.8 Å of its periodic image, so its energy includes that contact."]}, "run_times": ["placing of the adsorbate's starts, by geometry alone: 6 s on 4 vCPUs (AMD EPYC).", "relaxations with a learned potential, and not DFT, 2 runs (159 atoms): 2 to 59 s each on one shared H100.", "anneals by molecular dynamics, and relaxations with a learned potential, and not DFT, 5 runs (139 to 159 atoms): 45 to 83 s each on one shared H100.", "search for poses with the learned potential PET-MAD-S 1.6.0 and D3 (159 atoms): 2,168 s on 16 vCPUs (Intel Xeon).", "r²SCAN+rVV10 relaxation, with the learned potential PET-MAD choosing the steps, 21 runs (120 to 159 atoms): 31 to 311 s each on 16 vCPUs (AMD EPYC, Intel Xeon).", "r²SCAN+rVV10 single point, with a search for lower electronic states, 44 runs (120 to 159 atoms): 42 to 1,292 s each on 16 vCPUs (AMD EPYC, Intel Xeon).", "r²SCAN+rVV10 relaxation of a molecule in the DFT code, with the learned potential PET-MAD choosing the steps (39 atoms): 51 s on 16 vCPUs (AMD EPYC).", "r²SCAN+rVV10 single point of a molecule in the DFT code, with a search for lower electronic states (39 atoms): 48 s on 16 vCPUs (AMD EPYC).", "search for the step's paths with the learned potential PET-MAD and D3(BJ), 3 runs (159 atoms): 8,794 to 15,348 s each on 16 vCPUs (AMD EPYC, Intel Xeon).", "first guesses at the step's saddles with the learned potential PET-MAD and D3(BJ), 3 runs (159 atoms): 634 to 892 s each on 16 vCPUs (AMD EPYC, Intel Xeon).", "searches for saddles and their ends with a learned potential, and not DFT, 9 runs (159 atoms): 37 to 632 s each on one shared H100.", "turning groups about their bonds, with no energies, 3 runs: 3 to 5 s each on 4 vCPUs (Intel Xeon).", "checks of the proposed structures with the learned potential PET-MAD and D3(BJ), 3 runs (159 atoms): 378 to 599 s each on 8 vCPUs (AMD EPYC).", "r²SCAN+rVV10 search for saddles and their ends in the DFT code, with the learned potential PET-MAD choosing the steps, 5 runs (159 atoms): 1,219 to 14,697 s each on 32 vCPUs (AMD EPYC, Intel Xeon).", "rev-vdW-DF2 single point, with a search for lower electronic states, 5 runs (120 to 159 atoms): 46 to 100 s each on 16 vCPUs (AMD EPYC, Intel Xeon).", "optB88-vdW single point, with a search for lower electronic states, 5 runs (120 to 159 atoms): 26 to 154 s each on 16 vCPUs (AMD EPYC, Intel Xeon).", "HSE06-D3(BJ) single point, with a search for lower electronic states, 5 runs (120 to 159 atoms): 120 to 401 s each on 16 vCPUs (AMD EPYC, Intel Xeon).", "ωB97M-V single point, with a search for lower electronic states, 4 runs (120 to 159 atoms): 385 to 1,701 s each on 16 vCPUs (AMD EPYC, Intel Xeon).", "rev-vdW-DF2 single point of a molecule in the DFT code, with a search for lower electronic states (39 atoms): 24 s on 16 vCPUs (AMD EPYC).", "optB88-vdW single point of a molecule in the DFT code, with a search for lower electronic states (39 atoms): 28 s on 16 vCPUs (AMD EPYC).", "HSE06-D3(BJ) single point of a molecule in the DFT code, with a search for lower electronic states (39 atoms): 13 s on one H100.", "rev-vdW-DF2 single points on 4 structures in the DFT code, with a search for lower electronic states (159 atoms): 246 s on 16 vCPUs (AMD EPYC).", "optB88-vdW single points on 4 structures in the DFT code, with a search for lower electronic states (159 atoms): 546 s on 16 vCPUs (Intel Xeon).", "HSE06-D3(BJ) single points on 4 structures in the DFT code, with a search for lower electronic states (159 atoms): 736 s on 16 vCPUs (AMD EPYC).", "r²SCAN+rVV10 relaxation of a molecule in the DFT code, with the learned potential PET-MAD choosing the steps, 2 runs (20 atoms): 29 to 80 s each on 8 vCPUs (AMD EPYC, Intel Xeon).", "r²SCAN+rVV10 single point of a molecule in the DFT code, with a search for lower electronic states, 2 runs (20 atoms): 60 to 167 s each on 8 vCPUs (AMD EPYC, Intel Xeon).", "rev-vdW-DF2 single point of a molecule in the DFT code, with a search for lower electronic states, 2 runs (20 atoms): 27 to 71 s each on 8 vCPUs (AMD EPYC, Intel Xeon).", "optB88-vdW single point of a molecule in the DFT code, with a search for lower electronic states, 2 runs (20 atoms): 28 to 69 s each on 8 vCPUs (AMD EPYC, Intel Xeon).", "HSE06-D3(BJ) single point of a molecule in the DFT code, with a search for lower electronic states, 2 runs (20 atoms): 36 to 59 s each on 16 vCPUs (Intel Xeon).", "rev-vdW-DF2 single points on 6 structures in the DFT code, with a search for lower electronic states, 2 runs (159 atoms): 323 to 935 s each on 16 vCPUs (AMD EPYC, Intel Xeon).", "optB88-vdW single points on 6 structures in the DFT code, with a search for lower electronic states, 2 runs (159 atoms): 238 to 324 s each on 16 vCPUs (AMD EPYC).", "HSE06-D3(BJ) single points on 6 structures in the DFT code, with a search for lower electronic states, 2 runs (159 atoms): 1,396 to 3,485 s each on 16 vCPUs (Intel Xeon).", "r²SCAN+rVV10 search for saddles and their ends in the DFT code, with the learned potential PET-MAD choosing the steps, 2 runs (159 atoms): 1,485 to 2,711 s each on 16 vCPUs (AMD EPYC).", "ωB97M-V single point of a molecule in the DFT code, with a search for lower electronic states (39 atoms): 23 s on one H200.", "rev-vdW-DF2 single points on 3 structures in the DFT code, with a search for lower electronic states (159 atoms): 294 s on 16 vCPUs (AMD EPYC).", "optB88-vdW single points on 3 structures in the DFT code, with a search for lower electronic states (159 atoms): 471 s on 16 vCPUs (Intel Xeon).", "HSE06-D3(BJ) single points on 3 structures in the DFT code, with a search for lower electronic states (159 atoms): 773 s on 16 vCPUs (AMD EPYC).", "ωB97M-V single points on 3 structures in the DFT code, with a search for lower electronic states (159 atoms): 5,907 s on 16 vCPUs (Intel Xeon).", "r²SCAN+rVV10 force constants by finite differences in the DFT code, 19 runs (39 to 159 atoms): 105 to 2,257 s each on 16 vCPUs (AMD EPYC, Intel Xeon).", "r²SCAN+rVV10 force constants by finite differences in the DFT code (20 atoms): 1,508 s on 8 vCPUs (Intel Xeon).", "ωB97M-V single point of a molecule in the DFT code, with a search for lower electronic states (20 atoms): 117 s on 16 vCPUs (Intel Xeon)."]}